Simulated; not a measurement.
{"formula": "ZrTiBr4", "space_group": "Cm", "property": "one free layer's structure and bands, and the energy to peel it off the crystal", "method": {"name": "r²SCAN+U+rVV10 (U = 1.4 eV on Ti), with HSE06 for the gap that is marked so", "program": "dft", "known_error": "Layers with moments or a Hubbard U are all but untested against measurement, and in our tests of r²SCAN+rVV10 on others its exfoliation energies lay within the wide scatter of measurements for three crystals and 35% under the one measurement for a fourth, the gaps of 11 monolayers were on average a fifth narrower than tunnelling spectra give on a substrate (which itself narrows them), and the ionisation energies of three dichalcogenides were within 0.15 eV of the usual values on a substrate, so that with the narrow gaps their affinities came out 0.4 to 0.6 eV too large, while wide-gap BN's ionisation energy was 1.5 eV too small. Those tests were all without HSE06."}, "notes": ["The gap is called direct or indirect in the zone of the layer's magnetic cell.", "Here k is in the reciprocal vectors of the layer's cell.", "The layer's gap and levels depend on the Hubbard U, and on the program: in our tests on three such layers, two programs' gaps differed by 0.03 to 0.5 eV.", "The layer's values leave out spin–orbit coupling.", "The free layer keeps the order of spins that it has within the crystal, and no other was tried.", "The shortest contact between the crystal's layers is Br–Br.", "The layer was relaxed with about 14 Å of vacuum between its images, keeping its symmetry, and wasn't tested for distortions or unstable vibrations. Its cell is converged to about 0.3% by its stress, with any steps made between relaxations in fixed cells.", "The space group and the ground state are the bulk crystal's, as are the sizes of the errors in the later notes, though their warnings about the method hold for the layer too.", "The remaining notes are on the crystal's structure and ground state.", "In our tests on five chlorides and bromides, the gap in r²SCAN with a U was up to 1.5 eV too narrow.", "r²SCAN+U+rVV10 can choose the wrong magnetic order, or give one to a crystal that really has none."], "caution": "Some of these results are doubtful; see the notes after them.", "values": {"exfoliation_energy_meV_per_Å2": 14.8, "exfoliation_energy_meV_per_atom": 55, "layer_band_gap_eV": 0.85, "layer_gap_is_direct": null, "layer_least_direct_gap_eV": 0.86, "layer_least_direct_gap_at": "a point near k = (0.47, −0.31)", "layer_band_gap_hse06_eV": 1.15, "layer_ionisation_energy_eV": 4.38, "layer_electron_affinity_eV": 3.53, "layer_magnetic_order": "antiferromagnetic", "layer_thickness_between_outermost_nuclei_Å": 3.96, "layer_strain_when_freed_percent": 0.0, "layer_spacing_in_the_crystal_Å": 6.83, "shortest_contact_between_layers_Å": 3.8}, "structure": {"free_layer": {"layer_group_in_its_standard_setting": "pm11", "cell": {"a": 7.068, "b": 7.262, "gamma": 119.12}, "columns": ["element", "x", "y", "height_Å", "moment_within_its_sphere_μB"], "atoms": [["Zr", 0.2484, 0.9968, -0.019, 0.0], ["Zr", 0.7484, 0.9968, -0.019, 0.0], ["Ti", 0.1951, 0.39, 0.092, 1.51], ["Ti", 0.6951, 0.39, 0.092, -1.51], ["Br", 0.0587, 0.1174, -1.979, -0.01], ["Br", 0.5587, 0.1174, -1.979, 0.01], ["Br", 0.0568, 0.6135, -1.436, 0.0], ["Br", 0.5568, 0.6135, -1.436, 0.0], ["Br", 0.3864, 0.7729, 1.571, 0.0], ["Br", 0.8864, 0.7729, 1.571, 0.0], ["Br", 0.3902, 0.2804, 1.979, 0.0], ["Br", 0.8902, 0.2804, 1.979, 0.0]], "relaxed_in": "r²SCAN+U+rVV10 (U = 1.4 eV on Ti)"}, "bulk_crystal": {"cell": {"a": 13.954, "b": 3.534, "c": 6.344, "beta": 101.8}, "sites": [["Zr", "2a", 0, 0, 0], ["Ti", "2a", 0.4925, 0, 0.603], ["Br", "2a", 0.1045, 0, 0.4298], ["Br", "2a", 0.3841, 0, 0.1723], ["Br", "2a", 0.6432, 0, 0.9446], ["Br", "2a", 0.8543, 0, 0.6495]], "relaxed_in": "r²SCAN+U+rVV10 (U = 1.4 eV on Ti)", "starting_structure": "a calculated one from the Alexandria database"}}, "ground_state": {"method": "r²SCAN+U+rVV10", "program": "dft", "energy_above_hull_meV_per_atom": 88, "magnetic_order": "antiferromagnetic"}, "notes_on_the_results": {"notes": ["The layer's gap comes out indirect, with its valence top at k = (0.5, −0.5) and its conduction bottom at a point near k = (0.4, −0.2), but by under 0.1 eV, too little for the method to settle.", "In HSE06, by the DFT code, at the same positions and without spin–orbit coupling, the layer's gap is 1.15 eV. The crystal's gap in HSE06 is 1.08 eV.", "The cell given is the layer's magnetic one, with 2 times the area of its chemical cell.", "Its electrons with a Hubbard U keep the orbitals that they fill in the crystal."]}, "run_times": {"this_property": ["r²SCAN+U+rVV10 single point, 9 runs (12 atoms, spin-polarised): from 17 s to 49 s (both of those: 150 k-points) on 16 vCPUs, summing to 4.7 min.", "r²SCAN+U+rVV10 relaxation in a fixed cell, 4 runs (12 atoms, 25 k-points, spin-polarised, cell with vacuum, 4 steps): 41 to 45 s each on 16 vCPUs (Intel Xeon), summing to 2.9 min.", "r²SCAN+U+rVV10 single point with band energies, 2 runs (12 atoms, 25 k-points, spin-polarised, cell with vacuum): 1.8 min (bands at 143 k-points) and 1.8 min (bands at 120 k-points) on 16 vCPUs (Intel Xeon).", "HSE06 single point with band energies, 2 runs (12 atoms, 12 k-points, bands at 10 k-points, spin-polarised, cell with vacuum): 2.5 to 2.6 min each on 32 vCPUs (Intel Xeon).", "HSE06 single point with band energies, 2 runs (12 atoms, 3×3×3 k-mesh, bands at 6 k-points, spin-polarised): 73 s to 1.7 min each on 16 vCPUs (Intel Xeon).", "PBEsol+U single point, 4 runs (12 atoms, spin-polarised): from 7 s (8 k-points) to 18 s (4 k-points, cell with vacuum) on 4 vCPUs (Intel Xeon), summing to 47 s.", "PBEsol+U search for the lowest filling of the orbitals, 2 runs (12 atoms, spin-polarised, light settings): 25 s (8 k-points) and 42 s (4 k-points, cell with vacuum) on 4 vCPUs (Intel Xeon).", "Together these used 6.6 vCPU-hours."]}}